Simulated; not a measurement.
{"formula": "Sc3Pt2Zn3", "space_group": "P-62m", "property": "orbital make-up of the electronic states", "method": {"name": "r²SCAN, with Löwdin's projections of the states", "program": "our DFT code", "known_error": "In our tests on 61 crystals, our DFT code and VASP agreed within 0.05 eV on a centre and 1 point on a share nine times in ten, but another choice of orbitals often changes a share by 10 to 60% of itself, and typically moves a centre by 0.1 eV, or by 0.3 for an early metal's d and 0.7 for a metal's p."}, "notes": ["Our DFT code projects the states on free atoms' orbitals, made orthogonal by Löwdin's method, and our own script averages over energy, so counts and shares are approximate.", "A shell's centre is the mean energy of the middle 80% of its filled states, over all its element's atoms, and its marks are the means around their 10% and 90% points. Its count includes its share of the bonds, so a formally empty shell has one too.", "In our tests against measurement (in arXiv:1505.05245 and arXiv:2007.11150), r²SCAN put the d states of Zn and Cd 1.6 to 3.2 eV too high.", "Energies are from the Fermi level, and states are counted down to −12 eV, or −17 for Sc 3d and Zn 3d. A shell may have gaps between its marks, so its centre is a mean and needn't be a level. Weight in a distant band can pull a mark far out, and the centre too.", "Densities of states are of both spins, and are converged to about 5%, except beside narrow peaks and in dips. Those at the Fermi level are averaged over about 0.1 eV, so beside a steep edge they take in its tail.", "The rest of the states lies in shells that aren't named, such as most elements' outer s, or in no orbital, as between the atoms. Most metals' empty p shells aren't projected on, so their neighbours' counts and shares take in part of that weight.", "The d shell of Sc is wide enough to take in part of the neighbours' states, so its weight in the filled states and at the Fermi level can be too high.", "These states are calculated without spin–orbit coupling, which would split Pt 5d."], "structure": {"cell": {"a": 6.97, "c": 3.446}, "sites": [["Sc", "3f", 0.4113, 0, 0], ["Pt", "2d", "1/3", "2/3", 0.5], ["Zn", "3g", 0.7754, 0, 0.5]], "relaxed_in": "r²SCAN", "starting_structure": "a calculated one from the Alexandria database"}, "values": {"filled_shells": {"Sc 3d": {"electrons_per_atom": 2.0, "centre_eV": -2.42, "lower_mark_eV": -5.3, "upper_mark_eV": -0.3}, "Pt 5d": {"electrons_per_atom": 9.1, "centre_eV": -3.93, "lower_mark_eV": -5.0, "upper_mark_eV": -2.7}, "Zn 3d": {"electrons_per_atom": 10.0, "centre_eV": -7.34, "lower_mark_eV": -7.6, "upper_mark_eV": -7.1}}, "states_at_the_fermi_level_per_eV_per_atom": 0.61, "mean_states_per_eV_per_atom_in_ranges_from_the_fermi_level": {"−1.5 to 0 eV": 0.45, "−0.3 to 0 eV": 0.51, "0 to 0.3 eV": 0.67, "0 to 1.5 eV": 0.62}, "shares_at_the_fermi_level_percent": {"Sc 3d": 55, "Pt 5d": 6, "the rest": 39}, "states_at_the_fermi_level_per_eV_per_atom_of_its_element": {"Sc 3d": 0.89, "Pt 5d": 0.14, "Zn 3d": 0.008}}, "ground_state": {"method": "r²SCAN", "program": "our DFT code", "energy_above_hull_meV_per_atom": 67, "magnetic_order": "none"}, "notes_on_the_results": {"notes": ["Within 1.5 eV of the Fermi level the density of states, per eV and atom and averaged over about 0.1 eV, is highest (0.77) at −0.50 eV. Within 1.5 eV of the Fermi level it is lowest (0.27) at −1.00 eV."]}, "run_times": {"this_property": ["Our DFT code, r²SCAN single point with density of states (8 atoms, 360 k-points, 2,299-point k-mesh for the density of states): 65 s on 4 vCPUs (AMD EPYC)."]}}